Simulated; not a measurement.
{"formula": "BaCa2Au2", "space_group": "I4/mmm", "property": "Mössbauer parameters", "of": {"nucleus": "197Au"}, "method": {"name": "r²SCAN", "program": "dft", "known_error": "Those of linear gold(I) were 11 to 38% too small, and those of square-planar gold(III) up to 1.9 mm/s off, most of all where the measured one is near zero."}, "notes": ["Spin–orbit coupling is left out, which can move the gradients at and beside Au. In our tests it moved some heavy elements' by next to nothing, and Bi's in Bi₂Se₃ by over half.", "The line was fitted to shifts from −1.47 to +2.45 mm/s, so one outside that range may be further off."], "structure": {"cell": {"a": 4.833, "c": 13.344}, "sites": [["Ba", "2a", 0, 0, 0], ["Ca", "4d", 0, 0.5, 0.25], ["Au", "4e", 0, 0, 0.3912]], "relaxed_in": "r²SCAN", "starting_structure": "a calculated one from the Alexandria database"}, "values": {"sites": {"Au": {"isomer_shift_mm_per_s": null, "quadrupole_splitting_mm_per_s": -2.11, "Vzz_1e21_V_per_m2": -19.9, "asymmetry": 0, "Vzz_axis": "along c (towards a neighbouring Au)"}}}, "ground_state": {"method": "r²SCAN", "program": "dft", "energy_above_hull_meV_per_atom": 77, "magnetic_order": "none"}, "notes_on_the_results": {"notes": ["The parameters are for atoms at rest. Velocities are for the γ ray of 77.3 keV. The splitting has the sign of eQVzz, for the ground level's tabulated quadrupole moment Q of +547 mb (Stone, IAEA, INDC(NDS)-0833, 2021).", "At Au the isomer shift comes out as +6.52 mm/s.", "By Löwdin's projections in the DFT code, Au's d orbitals hold 9.70 electrons, and dxy + dx²−y² − (dxz + dyz)/2 − dz² is +0.02, with z along the axis of Vzz. These counts move charge from anions to cations, so they compare only between sites with like neighbours, and to about 0.03 electron. A positive imbalance makes Vzz more positive, but uneven p orbitals, which aren't counted, often outweigh it.", "The isomer shift is against a source in Pt, from the density at the nucleus by a straight line that is fitted to the measured shifts of 12 sites. It misses those by nearly a fifth of their range, so the shift isn't given as a value."]}, "run_times": {"this_property": ["r²SCAN single point with electric field gradients (5 atoms, 2,700 k-points): 74 s on 4 vCPUs (Intel Xeon).", "r²SCAN single point with electric field gradients on a coarser k-mesh as a check (5 atoms, 1,200 k-points): 26 s on 4 vCPUs (Intel Xeon).", "r²SCAN single point (5 atoms, 576 k-points): 22 s on 4 vCPUs (Intel Xeon).", "Together these used 8.1 vCPU-minutes."]}}